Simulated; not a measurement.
{"fragment": "Al(N(CH3)2)2(Me-amd)", "formula": "AlC8H21N4", "abbreviations": {"Me-amd": "N,N'-dimethylacetamidinate, C4H9N2"}, "face": "RhAl(110)", "about": "Part of a network of reactions for the thermal atomic layer deposition of RhAl on itself. The slab was cut from the crystal at rev-vdW-DF2's lattice (a = 2.990 Å), and is 6.4 Å thick, with its lowest 50% of atoms held and Al and Rh outermost. In rev-vdW-DF2 it had the lowest surface energy of 8 endings of 5 low-index faces that aren't polar, each in its smallest cell, at chemical potentials midway between those of the film's equilibria with its two neighbouring solids. In rev-vdW-DF2's tests of this slab with Cl, CO and an adatom, a finer k-mesh than the energies' moved an energy of adsorption by up to 0.04 eV (2.3%), a wider cell (where the site was the same) by 0.009 eV (0.5%), and more held layers by 0.06 eV (3.7%), where the percentages are of those energies' mean size.", "method": "Plane-wave PAW DFT. rev-vdW-DF2 made the structures and vibrations, from starts that learned potentials proposed, and r²SCAN+rVV10, optB88-vdW and RPBE are single points on those structures. optB88-vdW is close kin to rev-vdW-DF2, so their agreement shows little, and RPBE has no dispersion, so it binds large fragments too weakly. A star marks what is adsorbed. Each fragment is alone in its cell on a clean face, where a film that grows is crowded and rough. Energies are electronic, with no zero-point energy unless they say so. The slab is Al56Rh56, with its lowest 56 atoms held, in a cell of 1.77 nm² by 25 Å, with a dipole correction. Its k-mesh is 2×2 shifted for structures and 2×2 shifted for energies, which are extrapolated from a Gaussian smearing of 0.2 eV. Each energy had a search for lower electronic states. rev-vdW-DF2's also tested for a magnet, and the other methods have spin only where it found one. Free molecules and solids were relaxed in rev-vdW-DF2 too, in cells and meshes of their own, and each method has one cutoff for them and the slab. Atoms count as bonded within 1.22 times the sum of their covalent radii plus 0.1 Å, and hollows of different stacking aren't told apart. Wavenumbers are with the slab held still, so by the reduced mass the stretch of a bond to one of its atoms is too low, by up to about half where that atom is much the lighter.", "search": "The learned potential PET-MAD relaxed 112 starts, which were made by docking it at random sites. It then tried 96 changes to the lowest. Another learned potential relaxed 144 more starts. DFT relaxed 4 of the proposed structures.", "known_errors": ["Against 9 binding energies of H, O and small molecules on Ru, Rh and Ir, derived from measurements, the mean absolute error was 0.33 eV (29% of the mean size) in rev-vdW-DF2, 0.49 (43%) in r²SCAN+rVV10, 0.33 (29%) in optB88-vdW and 0.29 (25%) in RPBE. In rev-vdW-DF2, all of them were too strong. RPBE's error is mostly that of NH₃ and two alkanes, which it binds too weakly or not at all. In rev-vdW-DF2, 7 differences between them of over 0.2 eV (0.61 on average) were 25% off, and 100% had the right sign. So rev-vdW-DF2 missed our pass mark (0.2 eV and 25%, with differences under 50% off and 85% right in sign). Trends between faces are barely tested. No measured case had a halogen, a precursor or a large ligand, or was on Mo or a compound.", "In all 26 whole reactions that were checked against tabulated enthalpies (of metal halides, carbonyls and RuO₄), all four methods put the way from the gaseous precursor to the film too far uphill, by a mean 1.6 to 1.9 eV a molecule (47% to 57% of the mean size). Their spread doesn't show this error, and how it's shared among the steps is unknown.", "A random 75 early fragments were searched again, about three times as hard and from another seed. In rev-vdW-DF2 that found a state over 0.1 eV lower (3% of a mean formation energy) in 6 of them, by at most 0.8 eV. The larger ones among them had had about 50 to 65 starts on PET-MAD, where later ones have 112."], "first_starts_that_became_something_else_on_PET-MAD": {"Al(N(CH3)2)2* + Me-amd*": 1}, "adsorption_energy_eV": {"reaction": "Al(N(CH3)2)2(Me-amd)(g) → Al(N(CH3)2)2(Me-amd)*", "rev-vdW-DF2": -2.56, "r²SCAN+rVV10": -2.87, "optB88-vdW": -2.71, "RPBE": -0.14, "range": "2.73 eV, 132% of their mean size (0.31 eV without RPBE)", "signs": "agree"}, "formation_energy_eV": {"reaction": "Al(solid) + 8 CH4(g) + 4 NH3(g) → Al(N(CH3)2)2(Me-amd)* + 11.5 H2(g)", "rev-vdW-DF2": 4.15, "r²SCAN+rVV10": 4.9, "optB88-vdW": 3.59, "RPBE": 8.59, "range": "5.00 eV, 94% of their mean size (1.31 eV without RPBE)", "signs": "agree"}, "desorption": {"about": "Whole, by detailed balance with an ideal gas, assuming that every collision sticks with no barrier, on 15 sites a nm². It may react sooner. The adsorbate's atoms vibrate harmonically on a rigid slab, with imaginary modes and those under 50 cm⁻¹ raised to that, which understates the entropy of what is loosely bound.", "°C": [200, 300, 400], "rev-vdW-DF2_zero_point_change_on_adsorbing_eV": 0.09, "free_energy_of_adsorption_at_10_Pa_eV": {"rev-vdW-DF2": [-0.68, -0.29, 0.09], "r²SCAN+rVV10": [-0.98, -0.6, -0.22], "optB88-vdW": [-0.83, -0.45, -0.06]}, "log10_rate_constant_per_s": {"rev-vdW-DF2": [-3.5, 1.1, 4.3], "r²SCAN+rVV10": [-6.7, -1.6, 2.0], "optB88-vdW": [-5.1, -0.2, 3.2], "range": [3.2, 2.7, 2.3]}, "unbound_at_this_structure_or_too_weakly_bound_for_a_rate_in": ["RPBE"]}, "in_rev-vdW-DF2": {"bonded": "Al to 2 Al and 1 Rh; N to 1 Al (×3)", "bonds_to_the_slab_Å": {"Al1–Rh(s)": [2.42], "Al1–Al(s)": [2.78, 2.83], "N6–Al(s)": [2.12], "N15–Al(s)": [2.09], "N30–Al(s)": [2.02]}, "own_bonds_Å": {"Al1–N6": 1.97, "C2–N6": 1.48, "N6–C7": 1.48, "Al1–N15": 1.96, "C11–N15": 1.48, "N15–C16": 1.48, "Al1–N24": 1.91, "C20–N24": 1.47, "N24–C25": 1.35, "C25–C26": 1.51, "C25–N30": 1.34, "N30–C31": 1.47}, "bader_charge_e": -0.38, "bader_charges_e": {"Al1": 2.28, "C2": 0.28, "N6": -1.46, "C7": 0.3, "C11": 0.28, "N15": -1.47, "C16": 0.3, "C20": 0.33, "N24": -1.34, "C25": 1.02, "C26": 0.01, "N30": -1.31, "C31": 0.3}, "work_function_eV": {"clean": 5.02, "with_it": 3.61}, "d_band_centre_of_the_bonded_atoms_when_clean_eV": -1.62, "largest_move_of_a_slab_atom_Å": 0.58, "wavenumbers_cm-1": "50 68 72 85 106 127 144 145 155 167 180 189 191 193 216 218 227 236 257 264 288 298 314 320 321 359 375 385 398 415 458 465 520 522 528 574 645 833 884 889 968 1005 1014 1020 1023 1069 1070 1072 1081 1086 1089 1097 1120 1126 1130 1144 1193 1196 1343 1363 1370 1371 1373 1392 1393 1396 1399 1404 1409 1415 1416 1422 1427 1432 1443 1448 1451 1456 1458 1472 1511 2725 2824 2836 2876 2880 2899 2909 2916 2920 2925 2929 2932 2937 2953 2964 2977 3009 3011 3035 3045 3066", "poses_and_their_eV_above_it_on_the_structures_mesh": [["Al to 2 Al and 1 Rh; N to 1 Al (×3)", 0.0], ["Al to 2 Al and 1 Rh; N to 1 Al (×3)", 0.07], ["Al to 2 Al and 1 Rh; N to 1 Al (×2); N to 1 Rh", 0.31], ["Al to 2 Al and 2 Rh; N to 1 Al (×2); N to 1 Rh", 0.34]], "structure_Å": "Al1 0.00 0.00 2.14; C2 -2.15 -1.73 2.80; H3 -2.24 -1.48 3.87; H4 -2.66 -2.69 2.64; H5 -2.68 -0.95 2.21; N6 -0.73 -1.81 2.39; C7 -0.12 -2.92 3.15; H8 -0.73 -3.83 3.03; H9 -0.06 -2.69 4.24; H10 0.88 -3.15 2.77; C11 2.45 1.18 2.80; H12 3.55 1.26 2.65; H13 1.98 2.02 2.24; H14 2.24 1.32 3.88; N15 1.95 -0.12 2.32; C16 2.68 -1.17 3.05; H17 2.50 -2.16 2.60; H18 2.42 -1.20 4.12; H19 3.77 -0.99 2.97; C20 -0.50 0.41 4.85; H21 0.13 0.93 5.59; H22 -1.49 0.24 5.30; H23 -0.05 -0.58 4.68; N24 -0.55 1.13 3.57; C25 -0.81 2.45 3.60; C26 -1.29 3.04 4.92; H27 -1.97 3.88 4.75; H28 -0.44 3.41 5.51; H29 -1.82 2.29 5.52; N30 -0.67 3.26 2.55; C31 -0.79 4.70 2.83; H32 -1.84 5.03 2.95; H33 -0.38 5.27 1.96; H34 -0.20 5.01 3.71; Al(s) 2.01 -0.36 0.24; Al(s) -0.50 -2.09 0.30; Rh(s) -0.48 0.51 -0.18; Al(s) -0.55 2.95 0.56"}, "run_times": ["a search for a fragment's poses with the learned potential PET-MAD (146 atoms): 1,184 s on 16 vCPUs (AMD EPYC).", "relaxations with a learned potential, and not DFT (146 atoms): 34 s on one shared H100.", "rev-vdW-DF2 relaxation of a slab, 5 runs (112 to 146 atoms): 67 to 791 s each on 16 vCPUs (AMD EPYC, Intel Xeon).", "rev-vdW-DF2 single point on a slab, with a search for lower electronic states, 3 runs (112 to 146 atoms): 44 to 496 s each on 16 vCPUs (AMD EPYC).", "r²SCAN+rVV10 single point on a slab, with a search for lower electronic states, 2 runs (112 to 146 atoms): 207 to 256 s each on 16 vCPUs (AMD EPYC, Intel Xeon).", "optB88-vdW single point on a slab, with a search for lower electronic states, 2 runs (112 to 146 atoms): 58 to 177 s each on 16 vCPUs (AMD EPYC, Intel Xeon).", "RPBE single point on a slab, with a search for lower electronic states, 2 runs (112 to 146 atoms): 45 to 47 s each on 16 vCPUs (AMD EPYC, Intel Xeon).", "rev-vdW-DF2 force constants of an adsorbate by finite differences in the DFT code, 6 runs (146 atoms): 884 to 1,567 s each on 16 vCPUs (AMD EPYC, Intel Xeon)."]}